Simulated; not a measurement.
{"film": "amorphous In–Ga–Zn oxide (In:Ga:Zn = 1:2:1)", "defect": "one H in an oxygen vacancy", "method": "Plane-wave PAW DFT in VASP 6.6.1, with the potentials In_d, Ga_d_GW, Zn, O and H, at 450 eV, in a periodic amorphous cell of about 72 metal atoms, made self-consistent at the one k-point (¼, ¼, ¼). Each run begins with a rough one in PBEsol, which in a charged cell gives a BRMIX warning, as it starts from neutral atoms. Every run is a single point at a structure that r²SCAN relaxed in our DFT code, in a cell that a learned potential had quenched. A defect's structure is a minimum from a search about one site. It needn't be the lowest there, nor its charge the stable one. The cell has one defect for about 100 O, and a uniform background cancels any charge. Its O are matched to the perfect film's by the least movement, which also names any vacant site, and a distance from the defect is from the nearest of that site and its H. r²SCAN and LAK are meta-GGAs, and HSE06 is a screened hybrid. A hyperfine coupling, as ESR or ENDOR sees it, is between the cell's one unpaired electron and a nucleus, with the atoms at rest, scalar relativity and no spin–orbit coupling. It has an isotropic (Fermi contact) part and a dipolar one, and its principal values include both. The core's polarisation is included for O, and left out for the metals. The nuclear g-factors are 5.586 for ¹H, −0.758 for ¹⁷O, 1.231 for ¹¹⁵In, 1.344 for ⁶⁹Ga and 0.350 for ⁶⁷Zn, from PySCF's table. An atom's spin is that within its own sphere, so the atoms' spins add up to less than one, and H's small sphere holds only about 37% of a neutral H atom's. The spread is the share of the atoms over which the spin lies, by the participation ratio of their spins' sizes. The pattern's standard deviation is that in field of all the ESR lines together, resolved splittings included, from the couplings of all the cell's In, Ga and H, taken as those isotopes, over all directions, at a g of 2 and in a much greater field. It isn't one line's width, and where one nucleus gives most of it, ESR may see separate lines. In, Ga and Zn count as bonded to O within 2.65, 2.35 and 2.5 Å, and to H within 2.45, 2.2 and 2.25, and H to O within 1.3. Sites with no such form, which can be most of them, give no value. Two sites that lead to one form count once, and a quantity is over those that have it in all its methods.", "film's_making": "The film is modelled by 8 cubic, periodic and stoichiometric cells of 171 atoms, with no surface and no hydrogen of their own. A learned potential cooled each from a melt, at 10 K/ps from 1,900 to 700 K, at no pressure. r²SCAN relaxed the cells to zero pressure, though a cube keeps a shear stress of about 1 GPa, and aged them: it put a vacancy (neutral, and +2) or a proton at each O, or a hydride beside each metal atom, relaxed, undid that and relaxed again, and kept any form that was over 0.04 eV lower with no O–O or metal–metal bond. A wider search can still find lower ones. A sputtered or ALD film isn't made so, and its structure may differ.", "known_errors": "Such a form is almost never the stable one, and many sites have none. Of about 2,100, 99% lay over the mean of the two neighbouring charges in HSE06, and a neutral H atom by 1.7 to 3.2 eV. In eight small radicals in r²SCAN, each element's largest principal values were on average within 3% of those of PySCF with all electrons. In another, whose spin lies in a p orbital of O, r²SCAN's isotropic part there was 50% too large, and HSE06's 4%. At a Zn with spin in its d shell, the core's term that is left out can exceed the isotropic coupling. In six defects' cells in r²SCAN, four k-points moved the largest isotropic coupling by at most 3%, though in three the gap closed, so a larger cell, which wasn't tried, might not hold the electron so. LAK's and HSE06's values are at r²SCAN's structure, and would differ at their own. No second code has repeated a film.", "lab_check": "Against the largest principal values at ten nuclei, of interstitial Zn in ZnSe, H in CaF₂, muonium in MgO and the radicals ZnH, GaO and InO, HSE06's median miss was 5%, with eight within 30%, which passes our bars of 15% and three quarters. r²SCAN's was 5%, and LAK's 6%. But the only Ga and In among them, in GaO and InO, were 46 and 68% too small in HSE06, 30 and 44% in r²SCAN, and 10 and 12% in LAK. We found no measured coupling of a vacancy, or in a film.", "summary_of": "Hyperfine couplings", "density_g/cm³": 5.66, "cells": 8, "the standard deviation of the whole ESR pattern at charge 0 (with one electron trapped on metals), in mT": {"values": 21, "how_many_of_those_are_of_a_form_that": {"is shallow in r²SCAN, and may ionise in a larger cell": 8, "lies over another that a wider search found at its site": 5, "is a separate and much higher structure": 1}, "mean": {"r²SCAN": 307.3, "LAK": 314.1, "HSE06": 324.6}, "standard_deviation": {"r²SCAN": 232.8, "LAK": 247.9, "HSE06": 244.3}, "least": {"r²SCAN": 58.0, "LAK": 59.8, "HSE06": 59.9}, "most": {"r²SCAN": 832.0, "LAK": 883.3, "HSE06": 861.8}}, "¹H's isotropic coupling at an H that isn't a hydroxyl's at charge 0 (with one electron trapped on metals), in MHz": {"values": 21, "how_many_of_those_are_of_a_form_that": {"is shallow in r²SCAN, and may ionise in a larger cell": 8, "lies over another that a wider search found at its site": 5, "is a separate and much higher structure": 1}, "mean": {"r²SCAN": 50, "LAK": 43, "HSE06": 43}, "standard_deviation": {"r²SCAN": 46, "LAK": 42, "HSE06": 42}, "least": {"r²SCAN": -5, "LAK": -5, "HSE06": -3}, "most": {"r²SCAN": 147, "LAK": 132, "HSE06": 134}, "mean_by_the_atom's_neighbours,_or_for_a_hydroxyl's_H_by_its_O's": {"Ga (5 values)": {"r²SCAN": 24, "LAK": 23, "HSE06": 19}, "InGa (3 values)": {"r²SCAN": 68, "LAK": 61, "HSE06": 62}, "InZn (3 values)": {"r²SCAN": 48, "LAK": 47, "HSE06": 40}}}, "¹¹⁵In's isotropic coupling at the metal with the most spin at charge 0 (with one electron trapped on metals), in MHz": {"values": 10, "how_many_of_those_are_of_a_form_that": {"is shallow in r²SCAN, and may ionise in a larger cell": 3, "lies over another that a wider search found at its site": 2}, "mean": {"r²SCAN": 4690, "LAK": 4839, "HSE06": 4971}, "standard_deviation": {"r²SCAN": 2224, "LAK": 2431, "HSE06": 2285}, "least": {"r²SCAN": 2163, "LAK": 2115, "HSE06": 2311}, "most": {"r²SCAN": 8107, "LAK": 8607, "HSE06": 8398}}, "⁶⁹Ga's isotropic coupling at the metal with the most spin at charge 0 (with one electron trapped on metals), in MHz": {"values": 11, "how_many_of_those_are_of_a_form_that": {"is shallow in r²SCAN, and may ionise in a larger cell": 5, "lies over another that a wider search found at its site": 3, "is a separate and much higher structure": 1}, "mean": {"r²SCAN": 2265, "LAK": 2386, "HSE06": 2340}, "standard_deviation": {"r²SCAN": 1002, "LAK": 1055, "HSE06": 1066}, "least": {"r²SCAN": 1057, "LAK": 1129, "HSE06": 1061}, "most": {"r²SCAN": 4035, "LAK": 4148, "HSE06": 4143}, "mean_by_the_atom's_neighbours,_or_for_a_hydroxyl's_H_by_its_O's": {"3 O (7 values)": {"r²SCAN": 2074, "LAK": 2156, "HSE06": 2122}, "3 O and 1 H (3 values)": {"r²SCAN": 2424, "LAK": 2595, "HSE06": 2531}}}}